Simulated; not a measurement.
{"formula": "Li3BN2", "space_group": "P4_2/mnm", "property": "orbital make-up of the electronic states", "method": {"name": "r²SCAN, with Löwdin's projections of the states", "program": "our DFT code", "known_error": "In our tests on 61 crystals, our DFT code and VASP agreed within 0.05 eV on a centre and 1 point on a share nine times in ten, but another choice of orbitals often changes a share by 10 to 60% of itself, and typically moves a centre by 0.1 eV, or by 0.3 for an early metal's d and 0.7 for a metal's p."}, "notes": ["Our DFT code projects the states on free atoms' orbitals, made orthogonal by Löwdin's method, and our own script averages over energy, so counts and shares are approximate.", "A shell's centre is the mean energy of the middle 80% of its filled states, over all its element's atoms, and its marks are the means around their 10% and 90% points. Its count includes its share of the bonds, so a formally empty shell has one too.", "What a shell has below the lowest energy that is counted, as in the 2s bands of N, O and F, is left out, so its count can be short.", "Energies are from the valence-band top, and states are counted down to −12 eV. A shell may have gaps between its marks, so its centre is a mean and needn't be a level. Weight in a distant band can pull a mark far out, and the centre too.", "The shares of the highest filled and the lowest empty state are means over any states that are degenerate with them. Those within 0.3 eV can differ, since a flatter band nearby can outweigh that state.", "The remaining notes are on the crystal's structure and ground state.", "The gap in r²SCAN is typically 20 to 30% too narrow, by our tests."], "caution": "Some of these results are doubtful; see the notes after them.", "structure": {"cell": {"a": 4.631, "c": 5.183}, "sites": [["Li", "2a", 0, 0, 0], ["Li", "4d", 0, 0.5, 0.25], ["B", "2b", 0, 0, 0.5], ["N", "4f", 0.2956, 0.2956, 0]], "relaxed_in": "r²SCAN", "starting_structure": "a measured one from the Crystallography Open Database"}, "values": {"filled_shells": {"B 2p": {"electrons_per_atom": 1.5, "centre_eV": -3.26, "lower_mark_eV": -4.3, "upper_mark_eV": -2.3}, "N 2p": {"electrons_per_atom": 4.5, "centre_eV": -2.31, "lower_mark_eV": -4.4, "upper_mark_eV": -0.5}}, "shares_within_0.3_eV_of_the_valence_band_top_percent": {"N 2p": 96, "the rest": 3}, "shares_within_0.3_eV_of_the_conduction_band_bottom_percent": {"B 2p": 32, "N 2p": 16, "the rest": 52}, "shares_of_the_highest_filled_state_percent": {"N 2p": 98, "the rest": 2}, "shares_of_the_lowest_empty_state_percent": {"B 2p": 34, "N 2p": 15, "the rest": 51}}, "ground_state": {"method": "r²SCAN", "program": "our DFT code", "energy_above_hull_meV_per_atom": 0, "magnetic_order": "none"}, "notes_on_the_results": {"notes": ["The rest of the states lies in shells that aren't named, such as most elements' outer s, or in no orbital, as between the atoms. At the conduction-band bottom it is so large that the named shells are a poor description. Most metals' empty p shells aren't projected on, so their neighbours' counts and shares take in part of that weight."]}, "run_times": {"this_property": ["Our DFT code, r²SCAN single point with density of states (12 atoms, 180 k-points, 1,584-point k-mesh for the density of states): 6 s on 16 vCPUs (AMD EPYC)."]}}